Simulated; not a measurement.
{"formula": "NbSi2", "space_group": "P6_222", "property": "orbital make-up of the electronic states", "method": {"name": "r²SCAN, with Löwdin's projections of the states", "program": "our DFT code", "known_error": "In our tests on 61 crystals, our DFT code and VASP agreed within 0.05 eV on a centre and 1 point on a share nine times in ten, but another choice of orbitals often changes a share by 10 to 60% of itself, and typically moves a centre by 0.1 eV, or by 0.3 for an early metal's d and 0.7 for a metal's p."}, "notes": ["Our DFT code projects the states on free atoms' orbitals, made orthogonal by Löwdin's method, and our own script averages over energy, so counts and shares are approximate.", "A shell's centre is the mean energy of the middle 80% of its filled states, over all its element's atoms, and its marks are the means around their 10% and 90% points. Its count includes its share of the bonds, so a formally empty shell has one too.", "Energies are from the Fermi level, and states are counted down to −17 eV. A shell may have gaps between its marks, so its centre is a mean and needn't be a level. Weight in a distant band can pull a mark far out, and the centre too.", "Densities of states are of both spins, and are converged to about 5%, except beside narrow peaks and in dips. Those at the Fermi level are averaged over about 0.1 eV, so beside a steep edge they take in its tail.", "The rest of the states lies in shells that aren't named, such as most elements' outer s, or in no orbital, as between the atoms. Most metals' empty p shells aren't projected on, so their neighbours' counts and shares take in part of that weight."], "structure": {"cell": {"a": 4.796, "c": 6.579}, "sites": [["Nb", "3c", 0.5, 0, 0], ["Si", "6i", 0.1584, 0.3168, 0]], "relaxed_in": "r²SCAN", "starting_structure": "a measured one from the Crystallography Open Database"}, "values": {"filled_shells": {"Nb 4d": {"electrons_per_atom": 4.6, "centre_eV": -2.88, "lower_mark_eV": -7.4, "upper_mark_eV": -0.8}, "Si 3p": {"electrons_per_atom": 2.6, "centre_eV": -4.21, "lower_mark_eV": -9.3, "upper_mark_eV": -1.6}}, "states_at_the_fermi_level_per_eV_per_atom": 0.34, "mean_states_per_eV_per_atom_in_ranges_from_the_fermi_level": {"−1.5 to 0 eV": 0.31, "−0.3 to 0 eV": 0.33, "0 to 0.3 eV": 0.34, "0 to 1.5 eV": 0.25}, "shares_at_the_fermi_level_percent": {"Nb 4d": 72, "Si 3p": 21, "the rest": 7}, "states_at_the_fermi_level_per_eV_per_atom_of_its_element": {"Nb 4d": 0.73, "Si 3p": 0.11}}, "ground_state": {"method": "r²SCAN", "program": "our DFT code", "energy_above_hull_meV_per_atom": 0, "magnetic_order": "none"}, "notes_on_the_results": {"notes": ["Within 1.5 eV of the Fermi level the density of states, per eV and atom and averaged over about 0.1 eV, is highest (0.59) at the lower end of that range. Within 1.5 eV of the Fermi level it is lowest (0.16) at +1.25 eV."]}, "run_times": {"this_property": ["Our DFT code, r²SCAN single point with density of states (9 atoms, 486 k-points, 2,560-point k-mesh for the density of states): 9 s on 16 vCPUs (AMD EPYC)."]}}